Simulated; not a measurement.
{"formula": "Y2CrO6", "space_group": "I-42m", "property": "orbital make-up of the electronic states", "method": {"name": "r²SCAN, with Löwdin's projections of the states", "program": "our DFT code", "known_error": "In our tests on 61 crystals, our DFT code and VASP agreed within 0.05 eV on a centre and 1 point on a share nine times in ten, but another choice of orbitals often changes a share by 10 to 60% of itself, and typically moves a centre by 0.1 eV, or by 0.3 for an early metal's d and 0.7 for a metal's p."}, "notes": ["Our DFT code projects the states on free atoms' orbitals, made orthogonal by Löwdin's method, and our own script averages over energy, so counts and shares are approximate.", "A shell's centre is the mean energy of the middle 80% of its filled states, over all its element's atoms, and its marks are the means around their 10% and 90% points. Its count includes its share of the bonds, so a formally empty shell has one too.", "What a shell has below the lowest energy that is counted, as in the 2s bands of N, O and F, is left out, so its count can be short.", "Energies are from the valence-band top, and states are counted down to −12 eV. A shell may have gaps between its marks, so its centre is a mean and needn't be a level. Weight in a distant band can pull a mark far out, and the centre too.", "The shares of the highest filled and the lowest empty state are means over any states that are degenerate with them. Those within 0.3 eV can differ, since a flatter band nearby can outweigh that state.", "The rest of the states lies in shells that aren't named, such as most elements' outer s, or in no orbital, as between the atoms. Most metals' empty p shells aren't projected on, so their neighbours' counts and shares take in part of that weight.", "The d shell of Y is wide enough to take in part of the neighbours' states, so its weight in the filled states can be too high.", "The remaining notes are on the crystal's structure and ground state.", "In a chromate or an alkali metal's vanadate, the gap in r²SCAN can be too wide, as four were by 15 to 23% in our tests."], "caution": "The crystal's structure or ground state is in some doubt; see the notes after the results.", "values": {"filled_shells": {"Y 4d": {"electrons_per_atom": 1.1, "centre_eV": -2.13, "lower_mark_eV": -4.0, "upper_mark_eV": -0.9}, "Cr 3d": {"electrons_per_atom": 3.9, "centre_eV": -3.99, "lower_mark_eV": -4.5, "upper_mark_eV": -2.5}, "O 2p": {"electrons_per_atom": 4.8, "centre_eV": -1.91, "lower_mark_eV": -4.1, "upper_mark_eV": -0.4}}, "shares_within_0.3_eV_of_the_valence_band_top_percent": {"O 2p": 96, "Y 4d": 2, "the rest": 2}, "shares_within_0.3_eV_of_the_conduction_band_bottom_percent": {"Cr 3d": 53, "O 2p": 37, "Y 4d": 5, "the rest": 5}, "shares_of_the_highest_filled_state_percent": {"O 2p": 99}, "shares_of_the_lowest_empty_state_percent": {"Cr 3d": 56, "O 2p": 31, "Y 4d": 6, "the rest": 7}}, "structure": {"cell": {"a": 4.058, "c": 14.784}, "sites": [["Y", "4e", 0, 0, 0.3192], ["Cr", "2a", 0, 0, 0], ["O", "4d", 0, 0.5, 0.25], ["O", "8i", 0.2285, 0.2285, 0.0661]], "relaxed_in": "r²SCAN", "starting_structure": "a calculated one, made by putting other elements into a structure from the Materials Project or the Crystallography Open Database and relaxing it with the learned potential PET-OMat"}, "ground_state": {"method": "r²SCAN", "program": "our DFT code", "energy_above_hull_meV_per_atom": 8, "magnetic_order": "none"}, "notes_on_the_results": {"notes": ["The remaining notes are on the crystal's structure and ground state.", "The crystal lies 8 meV per atom above another structure of this formula, one built by analogy with a form of La₂CrO₆, in space group C2/c."]}, "run_times": {"this_property": ["Our DFT code, r²SCAN single point with density of states (9 atoms, 7×7×7 k-mesh, 14×14×14 k-mesh for the density of states): 15 s on 16 vCPUs (AMD EPYC)."]}}